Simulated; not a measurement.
{"formula": "LaGaO3", "space_group": "Pnma", "property": "the elastic constants, and the bulk, shear and Young's moduli, in a hybrid", "method": {"name": "small strains in a hybrid, starting from the crystal as relaxed in B3LYP", "program": "dft", "run_in": "B3LYP", "as_run": ["The DFT code strained the relaxed crystal in B3LYP. Its stresses are corrected for a coarse k-mesh by runs of r²SCAN."], "in_general": "The crystal is strained slightly along each independent direction, in the hybrid that relaxed it and its own magnetic order. Each cell's atoms are relaxed on a coarse k-mesh, and r²SCAN's change of stress on a fine one corrects for that, except in a magnetic or correlated insulator, or where a strain nearly closes r²SCAN's gap. The moduli are Hill's means at 0 K. The DFT code relaxes the crystal and each strained cell's atoms, and gives the stresses. Our own scripts combine them and fit the constants."}, "notes": ["The DFT code strained the relaxed crystal in B3LYP. Its stresses are corrected for a coarse k-mesh by runs of r²SCAN."], "values": {"bulk_modulus_in_GPa": 164, "shear_modulus_in_GPa": 82, "Young's_modulus_in_GPa": 212}, "structure": {"cell": {"a": 5.583, "b": 7.871, "c": 5.557}, "sites": [["La", "4c", 0.0319, 0.25, 0.4929], ["Ga", "4a", 0, 0, 0], ["O", "4c", -0.0148, 0.25, 0.9264], ["O", "8d", 0.2171, 0.5395, 0.7179]], "relaxed_in": "B3LYP", "starting_structure": "a measured one from the Crystallography Open Database"}, "notes_on_the_results": {"notes": ["Elastic constants in GPa (atoms relaxed under strains of about 1%, x along a and y in the plane of a and b): C₁₁ = 237, C₁₂ = 109, C₁₃ = 102, C₂₂ = 253, C₂₃ = 135, C₃₃ = 305, C₄₄ = 97.8, C₅₅ = 66.7, C₆₆ = 106.", "A polycrystal, by Hill's mean: bulk modulus 164 GPa, shear modulus 82.3 GPa, Young's modulus 212 GPa, Poisson's ratio 0.28.", "Held at the hybrid's lattice and not its own, and with its atoms relaxed, r²SCAN gives a bulk modulus of 154 GPa and a shear modulus of 82.5 GPa."]}, "run_times": {"this_calculation": ["r²SCAN relaxation in a fixed cell for the elastic constants, 7 runs (20 atoms, 72 k-points): from 28 s (5 steps) to 63 s (6 steps) on 16 vCPUs, summing to 5.2 min.", "B3LYP relaxation in a fixed cell for the elastic constants, 6 runs (20 atoms, 18 k-points): from 95 s to 2.5 min (both of those: 4 steps) on 16 vCPUs (AMD EPYC), summing to 12 min.", "r²SCAN single point for the elastic constants, 12 runs (20 atoms): from 6 s (18 k-points) to 17 s (72 k-points) on 4 vCPUs (AMD EPYC), summing to 2.3 min.", "Together these used 4.7 vCPU-hours."]}}